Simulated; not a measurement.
{"series": "N atoms in place of O in amorphous InGaZnO₄ (cooled at 3 K/ps)", "what_changes": "the site, named by the metals about the O that was taken out", "about": "These values are gathered from the members' own records, and the series may have further members that aren't given here. A pair of members is compared in the methods that have both. The methods disagree on it if two put it in opposite orders, each by more than any stated margin, and it's otherwise too close to tell if one is within that margin. Signs are counted likewise. A percentage is null where the mean size is within the margin. Agreement between methods doesn't show that they're right.", "quantities": [{"quantity": "the level (+1/−1) from the conduction edge, in eV"}, {"quantity": "the level (+1/0) from the conduction edge, in eV"}, {"quantity": "the level (0/−1) from the conduction edge, in eV"}, {"quantity": "the level (+1/−1) over the valence edge, in eV"}, {"quantity": "the level (+1/0) over the valence edge, in eV"}, {"quantity": "the level (0/−1) over the valence edge, in eV"}, {"quantity": "the correlation energy U, which is the second electron's level less the first's, in eV"}, {"quantity": "the formation energy at charge +1, in eV", "methods_and_checks": ["Plane-wave PAW DFT in our DFT code, in periodic amorphous cells of about 72 metal atoms that a learned potential quenched and r²SCAN relaxed. r²SCAN found the structures, and the hybrids are single points there. DD-PBE0 has 1/ε∞ of exact exchange, and HISS is a double range-separated hybrid. Each site is an O that was chosen at random, apart from its cell's others. \"HSE06, relaxed\" is no single point, but has each structure converged again in HSE06. At each charge DFT relaxed starting structures about the site. Where a first round of those gave a form of the wanted sort, with an even number of electrons, a learned potential proposed more. The lowest form of that sort was taken, which needn't be the lowest in the cell. Where hops were searched, it then settled, step by step, into any lower minimum that it reaches with its charge kept, either over less than 0.2 eV or, if that minimum is no hop away, by a way no higher than its lowest hop. The film wasn't annealed about it. At −1 it's the ion N³⁻ at the chosen O's site, or within 2.5 Å of it. At 0 that N has one hole, and at +1 it's bonded to a neighbouring O, wherever the two then lie. A lone N with two holes, or one that is bonded to several O, wasn't searched. A single hole counts as trapped if two atoms have at least 0.45 of its spin in r²SCAN, by Hirshfeld's moments. r²SCAN tends to spread a hole, and to distort the film too little about it. It may find none where a hybrid would, and the hybrids' single points may bind one too weakly. That, or a missed form, would make the correlation energy U too low. A formation energy has the Fermi level at the same method's conduction edge, counts N from ½N₂ and O from ½O₂ at rest, and has Kumagai and Oba's correction for a charge's images. A level (q/q′) is the Fermi level at which those charges' lowest forms tie. Unless they say otherwise, levels are counted from the same method's conduction edge in the perfect cell, with its atoms at rest, so a positive one is in the band. The valence edge is that cell's highest filled level, and a level under it means that the holes would rather be in the band. Two charges' forms may lie at different places, and what is calculated from both then includes the energy of that move. A site that has no such form, as one that traps nothing, has no value. At 30 sites of ten such defects in three compositions, r²SCAN's search was repeated with up to twice the starts and other random shakes. Of their 55 forms, 51 kept their energy within 0.05 eV. The other four differed by 0.3 to 0.5 eV (20 to 35% of r²SCAN's mean gap), two each way, so a search can miss a lower form. In cells four times as large, relaxed again in r²SCAN at the lower cutoff and with no new search, 55 formation energies moved by 0.13 eV, and 39 levels by 0.12 (root mean squares; both about 9% of that gap). Those of charged added O, of two holes and of two trapped electrons moved by up to 0.5. At the same structures, 16 r²SCAN levels differed in VASP by 0.04 eV, and 47 formation energies by 0.08 (root mean squares; 3 and 6% of that gap). From each method's conduction edge, 27 two-electron levels of added O, and of N, F or Cl in an O's place, lay on average 0.60 eV higher in r²SCAN than in the RPA with G₀W₀'s edge, and 0.42 higher in HSE06 (20 and 14% of G₀W₀'s gap). DD-PBE0's and HISS's differed from the RPA's by 2 and 4% of it (root mean squares). No energy or level of this defect in an amorphous film was compared with a measurement, so those and their trends with composition are unchecked. In crystals, the enthalpies of making Zn₃N₂, GaN and InN from their metals' oxides and N₂, with O₂ given off, were compared with measured ones, at 298 K and with r²SCAN's harmonic modes. HSE06's were 8% too low (0.39 eV for each N; a root mean square), which misses our bar of 0.2 eV, DD-PBE0's 8%, r²SCAN's 6% and HISS's 3%. HSE06's changes between metals were off by 22% of the measured changes, within our bar of 50%. In crystalline ZnO, the (0/−1) level's depth under the conduction edge was compared with a measured optical threshold. HSE06's was 45% too shallow (0.95 eV), which misses our bar of 0.3 eV, r²SCAN's 72%, DD-PBE0's 30% and HISS's 27%, though a threshold can overstate a level's depth. There HSE06 puts most of the neutral form's hole on N, as is observed. The level's change between oxides is unchecked. HSE06's gap of amorphous InGaZnO₄ is 21% under measured ones, and DD-PBE0's and HISS's are 8 to 9% over."], "members": [{"member": "cell 1, site 100 (Ga3)", "r²SCAN": 4.97, "HSE06": 5.08, "DD-PBE0": 5.49, "HISS": 5.59, "HSE06, relaxed": 5.11}, {"member": "cell 1, site 120 (InGaZn2)", "r²SCAN": 5.69, "DD-PBE0": 6.29, "HISS": 6.5, "HSE06, relaxed": 5.88}, {"member": "cell 2, site 154 (InGa2)", "r²SCAN": 5.74, "HSE06": 5.91, "DD-PBE0": 6.37, "HISS": 6.67, "HSE06, relaxed": 5.91}, {"member": "cell 2, site 92 (In2Zn)", "r²SCAN": 5.67, "HSE06": 5.76, "DD-PBE0": 6.2, "HISS": 6.42, "HSE06, relaxed": 5.78}, {"member": "cell 3, site 111 (InGaZn2)"}, {"member": "cell 3, site 72 (InGaZn2)", "r²SCAN": 4.56, "HSE06": 4.77, "DD-PBE0": 5.21, "HISS": 5.42, "HSE06, relaxed": 4.78}, {"member": "cell 4, site 108 (GaZn3)", "r²SCAN": 5.15, "HSE06": 5.32, "DD-PBE0": 5.75, "HISS": 5.95}, {"member": "cell 4, site 88 (In2Ga)", "r²SCAN": 5.46, "HSE06": 5.7, "DD-PBE0": 6.16, "HISS": 6.5, "HSE06, relaxed": 5.71}, {"member": "cell 5, site 112 (In2GaZn)", "r²SCAN": 5.38, "HSE06": 5.56, "DD-PBE0": 6.01, "HISS": 6.23, "HSE06, relaxed": 5.6}, {"member": "cell 5, site 91 (InGaZn)", "r²SCAN": 5.29, "HSE06": 5.45, "DD-PBE0": 5.89, "HISS": 6.09, "HSE06, relaxed": 5.47}, {"member": "cell 6, site 148 (InGaZn)", "r²SCAN": 5.13, "HSE06": 5.3, "DD-PBE0": 5.76, "HISS": 6.07, "HSE06, relaxed": 5.31}, {"member": "cell 6, site 88 (In2Zn2)"}, {"member": "cell 7, site 114 (In3Zn)", "HSE06": 6.16, "DD-PBE0": 6.62, "HISS": 6.93, "HSE06, relaxed": 6.18}, {"member": "cell 7, site 75 (In3)", "r²SCAN": 5.74, "HSE06": 5.85, "DD-PBE0": 6.29, "HISS": 6.52, "HSE06, relaxed": 5.89}, {"member": "cell 8, site 156 (In3Zn)", "r²SCAN": 5.24, "HSE06": 5.49, "DD-PBE0": 5.96, "HSE06, relaxed": 5.5}, {"member": "cell 8, site 93 (In2GaZn)", "r²SCAN": 5.76, "DD-PBE0": 6.3, "HISS": 6.5, "HSE06, relaxed": 5.9}]}, {"quantity": "the formation energy at charge 0, in eV", "methods_and_checks": ["Plane-wave PAW DFT in our DFT code, in periodic amorphous cells of about 72 metal atoms that a learned potential quenched and r²SCAN relaxed. r²SCAN found the structures, and the hybrids are single points there. DD-PBE0 has 1/ε∞ of exact exchange, and HISS is a double range-separated hybrid. Each site is an O that was chosen at random, apart from its cell's others. \"HSE06, relaxed\" is no single point, but has each structure converged again in HSE06. At each charge DFT relaxed starting structures about the site. Where a first round of those gave a form of the wanted sort, with an even number of electrons, a learned potential proposed more. The lowest form of that sort was taken, which needn't be the lowest in the cell. Where hops were searched, it then settled, step by step, into any lower minimum that it reaches with its charge kept, either over less than 0.2 eV or, if that minimum is no hop away, by a way no higher than its lowest hop. The film wasn't annealed about it. At −1 it's the ion N³⁻ at the chosen O's site, or within 2.5 Å of it. At 0 that N has one hole, and at +1 it's bonded to a neighbouring O, wherever the two then lie. A lone N with two holes, or one that is bonded to several O, wasn't searched. A single hole counts as trapped if two atoms have at least 0.45 of its spin in r²SCAN, by Hirshfeld's moments. r²SCAN tends to spread a hole, and to distort the film too little about it. It may find none where a hybrid would, and the hybrids' single points may bind one too weakly. That, or a missed form, would make the correlation energy U too low. A formation energy has the Fermi level at the same method's conduction edge, counts N from ½N₂ and O from ½O₂ at rest, and has Kumagai and Oba's correction for a charge's images. A level (q/q′) is the Fermi level at which those charges' lowest forms tie. Unless they say otherwise, levels are counted from the same method's conduction edge in the perfect cell, with its atoms at rest, so a positive one is in the band. The valence edge is that cell's highest filled level, and a level under it means that the holes would rather be in the band. Two charges' forms may lie at different places, and what is calculated from both then includes the energy of that move. A site that has no such form, as one that traps nothing, has no value. At 30 sites of ten such defects in three compositions, r²SCAN's search was repeated with up to twice the starts and other random shakes. Of their 55 forms, 51 kept their energy within 0.05 eV. The other four differed by 0.3 to 0.5 eV (20 to 35% of r²SCAN's mean gap), two each way, so a search can miss a lower form. In cells four times as large, relaxed again in r²SCAN at the lower cutoff and with no new search, 55 formation energies moved by 0.13 eV, and 39 levels by 0.12 (root mean squares; both about 9% of that gap). Those of charged added O, of two holes and of two trapped electrons moved by up to 0.5. At the same structures, 16 r²SCAN levels differed in VASP by 0.04 eV, and 47 formation energies by 0.08 (root mean squares; 3 and 6% of that gap). From each method's conduction edge, 27 two-electron levels of added O, and of N, F or Cl in an O's place, lay on average 0.60 eV higher in r²SCAN than in the RPA with G₀W₀'s edge, and 0.42 higher in HSE06 (20 and 14% of G₀W₀'s gap). DD-PBE0's and HISS's differed from the RPA's by 2 and 4% of it (root mean squares). No energy or level of this defect in an amorphous film was compared with a measurement, so those and their trends with composition are unchecked. In crystals, the enthalpies of making Zn₃N₂, GaN and InN from their metals' oxides and N₂, with O₂ given off, were compared with measured ones, at 298 K and with r²SCAN's harmonic modes. HSE06's were 8% too low (0.39 eV for each N; a root mean square), which misses our bar of 0.2 eV, DD-PBE0's 8%, r²SCAN's 6% and HISS's 3%. HSE06's changes between metals were off by 22% of the measured changes, within our bar of 50%. In crystalline ZnO, the (0/−1) level's depth under the conduction edge was compared with a measured optical threshold. HSE06's was 45% too shallow (0.95 eV), which misses our bar of 0.3 eV, r²SCAN's 72%, DD-PBE0's 30% and HISS's 27%, though a threshold can overstate a level's depth. There HSE06 puts most of the neutral form's hole on N, as is observed. The level's change between oxides is unchecked. HSE06's gap of amorphous InGaZnO₄ is 21% under measured ones, and DD-PBE0's and HISS's are 8 to 9% over."], "members": [{"member": "cell 1, site 100 (Ga3)", "r²SCAN": 4.51, "HSE06": 4.61, "DD-PBE0": 4.62, "HISS": 4.73, "HSE06, relaxed": 4.6}, {"member": "cell 1, site 120 (InGaZn2)", "r²SCAN": 4.54, "HSE06": 4.69, "DD-PBE0": 4.71, "HISS": 4.82, "HSE06, relaxed": 4.67}, {"member": "cell 2, site 154 (InGa2)", "r²SCAN": 4.59, "HSE06": 4.66, "DD-PBE0": 4.66, "HISS": 4.7, "HSE06, relaxed": 4.66}, {"member": "cell 2, site 92 (In2Zn)", "r²SCAN": 4.6, "HSE06": 4.64, "DD-PBE0": 4.64, "HISS": 4.73, "HSE06, relaxed": 4.63}, {"member": "cell 3, site 111 (InGaZn2)", "r²SCAN": 4.62, "HSE06": 4.76, "DD-PBE0": 4.78, "HISS": 4.89, "HSE06, relaxed": 4.75}, {"member": "cell 3, site 72 (InGaZn2)", "r²SCAN": 4.4, "HSE06": 4.56, "DD-PBE0": 4.58, "HISS": 4.68, "HSE06, relaxed": 4.54}, {"member": "cell 4, site 108 (GaZn3)", "note": "Its own metals are GaZn2.", "r²SCAN": 4.61, "HSE06": 4.69, "DD-PBE0": 4.68, "HISS": 4.67, "HSE06, relaxed": 4.68}, {"member": "cell 4, site 88 (In2Ga)", "r²SCAN": 4.52, "HSE06": 4.57, "DD-PBE0": 4.57, "HISS": 4.62, "HSE06, relaxed": 4.56}, {"member": "cell 5, site 112 (In2GaZn)", "r²SCAN": 4.73, "HSE06": 4.86, "DD-PBE0": 4.88, "HISS": 4.99, "HSE06, relaxed": 4.84}, {"member": "cell 5, site 91 (InGaZn)", "r²SCAN": 4.43, "HSE06": 4.52, "DD-PBE0": 4.53, "HISS": 4.59, "HSE06, relaxed": 4.51}, {"member": "cell 6, site 148 (InGaZn)", "r²SCAN": 4.27, "HSE06": 4.35, "DD-PBE0": 4.36, "HISS": 4.4, "HSE06, relaxed": 4.35}, {"member": "cell 6, site 88 (In2Zn2)", "r²SCAN": 4.71, "HSE06": 4.79, "DD-PBE0": 4.81, "HISS": 4.9, "HSE06, relaxed": 4.79}, {"member": "cell 7, site 114 (In3Zn)", "r²SCAN": 5.13, "HSE06": 5.21, "DD-PBE0": 5.22, "HISS": 5.33}, {"member": "cell 7, site 75 (In3)", "r²SCAN": 4.63, "HSE06": 4.66, "DD-PBE0": 4.66, "HISS": 4.73, "HSE06, relaxed": 4.66}, {"member": "cell 8, site 156 (In3Zn)", "note": "Its own metals are In2Zn.", "r²SCAN": 4.49, "HSE06": 4.6, "DD-PBE0": 4.62, "HISS": 4.73, "HSE06, relaxed": 4.6}, {"member": "cell 8, site 93 (In2GaZn)", "r²SCAN": 4.7, "HSE06": 5.02, "DD-PBE0": 5.09, "HSE06, relaxed": 4.99}]}, {"quantity": "the formation energy at charge −1, in eV", "methods_and_checks": ["Plane-wave PAW DFT in our DFT code, in periodic amorphous cells of about 72 metal atoms that a learned potential quenched and r²SCAN relaxed. r²SCAN found the structures, and the hybrids are single points there. DD-PBE0 has 1/ε∞ of exact exchange, and HISS is a double range-separated hybrid. Each site is an O that was chosen at random, apart from its cell's others. \"HSE06, relaxed\" is no single point, but has each structure converged again in HSE06. At each charge DFT relaxed starting structures about the site. Where a first round of those gave a form of the wanted sort, with an even number of electrons, a learned potential proposed more. The lowest form of that sort was taken, which needn't be the lowest in the cell. Where hops were searched, it then settled, step by step, into any lower minimum that it reaches with its charge kept, either over less than 0.2 eV or, if that minimum is no hop away, by a way no higher than its lowest hop. The film wasn't annealed about it. At −1 it's the ion N³⁻ at the chosen O's site, or within 2.5 Å of it. At 0 that N has one hole, and at +1 it's bonded to a neighbouring O, wherever the two then lie. A lone N with two holes, or one that is bonded to several O, wasn't searched. A single hole counts as trapped if two atoms have at least 0.45 of its spin in r²SCAN, by Hirshfeld's moments. r²SCAN tends to spread a hole, and to distort the film too little about it. It may find none where a hybrid would, and the hybrids' single points may bind one too weakly. That, or a missed form, would make the correlation energy U too low. A formation energy has the Fermi level at the same method's conduction edge, counts N from ½N₂ and O from ½O₂ at rest, and has Kumagai and Oba's correction for a charge's images. A level (q/q′) is the Fermi level at which those charges' lowest forms tie. Unless they say otherwise, levels are counted from the same method's conduction edge in the perfect cell, with its atoms at rest, so a positive one is in the band. The valence edge is that cell's highest filled level, and a level under it means that the holes would rather be in the band. Two charges' forms may lie at different places, and what is calculated from both then includes the energy of that move. A site that has no such form, as one that traps nothing, has no value. At 30 sites of ten such defects in three compositions, r²SCAN's search was repeated with up to twice the starts and other random shakes. Of their 55 forms, 51 kept their energy within 0.05 eV. The other four differed by 0.3 to 0.5 eV (20 to 35% of r²SCAN's mean gap), two each way, so a search can miss a lower form. In cells four times as large, relaxed again in r²SCAN at the lower cutoff and with no new search, 55 formation energies moved by 0.13 eV, and 39 levels by 0.12 (root mean squares; both about 9% of that gap). Those of charged added O, of two holes and of two trapped electrons moved by up to 0.5. At the same structures, 16 r²SCAN levels differed in VASP by 0.04 eV, and 47 formation energies by 0.08 (root mean squares; 3 and 6% of that gap). From each method's conduction edge, 27 two-electron levels of added O, and of N, F or Cl in an O's place, lay on average 0.60 eV higher in r²SCAN than in the RPA with G₀W₀'s edge, and 0.42 higher in HSE06 (20 and 14% of G₀W₀'s gap). DD-PBE0's and HISS's differed from the RPA's by 2 and 4% of it (root mean squares). No energy or level of this defect in an amorphous film was compared with a measurement, so those and their trends with composition are unchecked. In crystals, the enthalpies of making Zn₃N₂, GaN and InN from their metals' oxides and N₂, with O₂ given off, were compared with measured ones, at 298 K and with r²SCAN's harmonic modes. HSE06's were 8% too low (0.39 eV for each N; a root mean square), which misses our bar of 0.2 eV, DD-PBE0's 8%, r²SCAN's 6% and HISS's 3%. HSE06's changes between metals were off by 22% of the measured changes, within our bar of 50%. In crystalline ZnO, the (0/−1) level's depth under the conduction edge was compared with a measured optical threshold. HSE06's was 45% too shallow (0.95 eV), which misses our bar of 0.3 eV, r²SCAN's 72%, DD-PBE0's 30% and HISS's 27%, though a threshold can overstate a level's depth. There HSE06 puts most of the neutral form's hole on N, as is observed. The level's change between oxides is unchecked. HSE06's gap of amorphous InGaZnO₄ is 21% under measured ones, and DD-PBE0's and HISS's are 8 to 9% over."], "members": [{"member": "cell 1, site 100 (Ga3)", "note": "Its own metals are Ga4.", "r²SCAN": 3.64, "HSE06": 3.51, "DD-PBE0": 3.15, "HISS": 3.45, "HSE06, relaxed": 3.46}, {"member": "cell 1, site 120 (InGaZn2)", "r²SCAN": 3.92, "HSE06": 3.71, "DD-PBE0": 3.34, "HISS": 3.56, "HSE06, relaxed": 3.67}, {"member": "cell 2, site 154 (InGa2)", "note": "Its own metals are In2Ga2.", "r²SCAN": 3.6, "HSE06": 3.41, "DD-PBE0": 3.04, "HISS": 3.27, "HSE06, relaxed": 3.38}, {"member": "cell 2, site 92 (In2Zn)", "note": "Its own metals are In2GaZn.", "r²SCAN": 4.02, "HSE06": 3.8, "DD-PBE0": 3.45, "HISS": 3.79, "HSE06, relaxed": 3.76}, {"member": "cell 3, site 111 (InGaZn2)", "r²SCAN": 3.99, "HSE06": 3.76, "DD-PBE0": 3.39, "HISS": 3.58, "HSE06, relaxed": 3.73}, {"member": "cell 3, site 72 (InGaZn2)", "r²SCAN": 3.96, "HSE06": 3.71, "DD-PBE0": 3.33, "HISS": 3.47, "HSE06, relaxed": 3.67}, {"member": "cell 4, site 108 (GaZn3)", "r²SCAN": 3.8, "HSE06": 3.6, "DD-PBE0": 3.22, "HISS": 3.34, "HSE06, relaxed": 3.57}, {"member": "cell 4, site 88 (In2Ga)", "note": "Its own metals are In2GaZn.", "r²SCAN": 3.96, "HSE06": 3.69, "DD-PBE0": 3.3, "HISS": 3.39, "HSE06, relaxed": 3.65}, {"member": "cell 5, site 112 (In2GaZn)", "r²SCAN": 3.92, "HSE06": 3.7, "DD-PBE0": 3.33, "HISS": 3.51, "HSE06, relaxed": 3.66}, {"member": "cell 5, site 91 (InGaZn)", "note": "Its own metals are InGa2Zn.", "r²SCAN": 3.55, "HSE06": 3.31, "DD-PBE0": 2.93, "HISS": 3.08, "HSE06, relaxed": 3.27}, {"member": "cell 6, site 148 (InGaZn)", "note": "One of its forms is shallow in r²SCAN.", "r²SCAN": 4.27, "HSE06": 4.07, "DD-PBE0": 3.7, "HISS": 3.88, "HSE06, relaxed": 4.02}, {"member": "cell 6, site 88 (In2Zn2)", "note": "Its own metals are In2GaZn. ", "r²SCAN": 4.08, "HSE06": 3.81, "DD-PBE0": 3.44, "HISS": 3.62, "HSE06, relaxed": 3.76}, {"member": "cell 7, site 114 (In3Zn)", "r²SCAN": 4.52, "HSE06": 4.22, "DD-PBE0": 3.84, "HISS": 4.02, "HSE06, relaxed": 4.18}, {"member": "cell 7, site 75 (In3)", "note": "Its own metals are In3Zn.", "r²SCAN": 4.51, "HSE06": 4.26, "DD-PBE0": 3.89, "HISS": 4.15, "HSE06, relaxed": 4.21}, {"member": "cell 8, site 156 (In3Zn)", "r²SCAN": 4.16, "HSE06": 3.87, "DD-PBE0": 3.5, "HISS": 3.66, "HSE06, relaxed": 3.84}, {"member": "cell 8, site 93 (In2GaZn)", "r²SCAN": 3.49, "HSE06": 3.3, "DD-PBE0": 2.93, "HISS": 3.1, "HSE06, relaxed": 3.27}], "agreement": {"margin": 0.05, "all methods": {"on_each_member's_sign": {"agree": 16, "disagree": 0}, "on_each_pair's_order": {"agree": 98, "disagree": 4, "too_close_to_tell": 18}}, "HSE06 against r²SCAN": {"on_each_member's_sign": {"agree": 16, "disagree": 0}, "on_each_pair's_order": {"agree": 104, "disagree": 0, "too_close_to_tell": 16}, "mean_difference": -0.229, "mean_absolute_difference_as_percent_of_the_mean_size": 5.8, "mean_absolute_difference_in_changes_between_members_as_percent_of_their_mean_size": 14.0}, "DD-PBE0 against r²SCAN": {"on_each_member's_sign": {"agree": 16, "disagree": 0}, "on_each_pair's_order": {"agree": 103, "disagree": 0, "too_close_to_tell": 17}, "mean_difference": -0.601, "mean_absolute_difference_as_percent_of_the_mean_size": 15.2, "mean_absolute_difference_in_changes_between_members_as_percent_of_their_mean_size": 15.5}, "HISS against r²SCAN": {"on_each_member's_sign": {"agree": 16, "disagree": 0}, "on_each_pair's_order": {"agree": 98, "disagree": 4, "too_close_to_tell": 18}, "mean_difference": -0.407, "mean_absolute_difference_as_percent_of_the_mean_size": 10.3, "mean_absolute_difference_in_changes_between_members_as_percent_of_their_mean_size": 31.8}, "HSE06, relaxed against r²SCAN": {"on_each_member's_sign": {"agree": 16, "disagree": 0}, "on_each_pair's_order": {"agree": 105, "disagree": 0, "too_close_to_tell": 15}, "mean_difference": -0.268, "mean_absolute_difference_as_percent_of_the_mean_size": 6.8, "mean_absolute_difference_in_changes_between_members_as_percent_of_their_mean_size": 14.4}}}, {"quantity": "the energy of filling the same site's vacancy from ½N₂, from charge 0 to −1, with electrons at the conduction edge, in eV"}, {"quantity": "the energy of filling the same site's vacancy from ½N₂, from charge +2 to −1, with electrons at the conduction edge, in eV"}]}